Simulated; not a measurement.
{"formula": "BiSnS2Cl", "space_group": "C2/m", "property": "Bader charges", "method": {"name": "r²SCAN+rVV10, with Bader's analysis of the density", "program": "our DFT code", "known_error": "In our tests on over 100 crystals, our DFT code's and VASP's mean charges of an element differed by 0.01 e in the median, and by about 0.3 e at most, in perchlorates, where our DFT code's match a calculation with all the electrons."}, "notes": ["Sites are numbered by element in the order of the structure's list, and are given only where an element's atoms differ by 0.05 e or more.", "A Bader charge is not an oxidation state: in a salt it's usually smaller, and in an alloy it also counts how the atoms share the space.", "Our own script averages the atoms' charges, and gives any maximum of the density on a bond between two like atoms of a non-metal or metalloid to those atoms.", "The values leave out spin–orbit coupling.", "The remaining notes are on the crystal's structure and ground state.", "The ground state's two gaps alone don't show whether spin–orbit coupling has inverted the bands.", "Without spin–orbit coupling, the gap in r²SCAN+rVV10 of a compound of Pb, Bi or Po can be far wider than the real one, as it is in PbTe and Bi₂Te₃.", "With spin–orbit coupling a gap in r²SCAN+rVV10 is usually too narrow, unless the bands are inverted, so it needn't be nearer the real one than the gap without."], "structure": {"cell": {"a": 13.315, "b": 4.006, "c": 9.966, "beta": 92.55}, "sites": [["Bi", "4i", 0.2712, 0, 0.3085], ["Sn", "2a", 0, 0, 0], ["Sn", "2c", 0, 0, 0.5], ["S", "4i", 0.1009, 0, 0.7541], ["S", "4i", 0.3539, 0, 0.5559], ["Cl", "4i", 0.3616, 0, 0.9092]], "relaxed_in": "r²SCAN+rVV10", "starting_structure": "a calculated one, made by putting other elements into a structure from the Materials Project or the Crystallography Open Database and relaxing it with the learned potential PET-OMat"}, "values": {"mean_charges_e": {"Bi": 1.38, "Sn": 1.21, "S": -0.94, "Cl": -0.7}, "charges_of_unlike_sites_e": {"Sn1": 1.28, "Sn2": 1.13}, "mean_basin_volumes_Å3": {"Bi": 23.5, "Sn": 21.8, "S": 27.9, "Cl": 31.6}}, "ground_state": {"method": "r²SCAN+rVV10", "program": "our DFT code", "energy_above_hull_meV_per_atom": 58, "magnetic_order": "none"}, "run_times": {"this_property": ["Our DFT code, r²SCAN+rVV10 single point with Bader charges (10 atoms, 162 k-points): 10 s on 16 vCPUs (AMD EPYC)."]}}